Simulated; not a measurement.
{"formula": "LaCuMgFeO6", "space_group": "Pc", "property": "relaxed structure and formation energy", "method": {"name": "r²SCAN+U (U = 2.5 eV on Fe)", "program": "dft", "known_error": "On oxides and halides with a U in our tests, it missed measured formation enthalpies by 0.03 eV per atom and volumes by 1% on average. Its competing phases and elements may have used any of our builds. Put on one zero, their energies agreed within 0.13 meV per atom in nine of ten, but about one magnetic run in fifty ended in another state."}, "notes": ["A learned potential took the relaxation's first steps, and DFT finished it. No distortion of lower symmetry was looked for, except any that an order of spins or orbitals brings, so the crystal may be unstable against one.", "The hull is built from a list of measured and predicted phases of these elements, in the same method. Most of those were relaxed by a learned potential and then loosely by DFT, which in a few left the potential's cell as it was.", "The energies of the metals with a U, and of O₂, F₂ and Cl₂, each have a shift that is fitted to measured formation enthalpies.", "A label such as O1 counts that element's sites, in the structure's order.", "Our list of phases has no other structure of this formula, so none was compared.", "r²SCAN binds monovalent Cu in oxides too weakly against divalent Cu and the metal, by about 0.1 eV for each Cu atom in our test against measurement. So it makes Cu₂O unstable against CuO and Cu, though the real one is stable.", "Its gap is called direct or indirect in the zone of the magnetic cell, which is twice as large as the crystal's primitive cell and folds its bands.", "In our tests on oxides, the gap in r²SCAN with a U missed measured ones by 0.5 eV on average, and was about as often too wide as too narrow.", "r²SCAN+U can choose the wrong magnetic order, or give one to a crystal that really has none."], "caution": "Some of these results are doubtful; see the notes after them.", "values": {"formation_energy_eV_per_atom": -2.093, "energy_above_hull_meV_per_atom": 128, "band_gap_eV": 0.22, "gap_is_direct": true, "least_direct_gap_eV": 0.22, "density_g_per_cm3": 5.69, "volume_Å3_per_atom": 11.05, "magnetic_order": "antiferromagnetic", "kind_of_order_is_decided_in_this_method": true, "net_moment_μB_per_formula_unit": 0.0, "dimensions_of_bonding": 3, "is_polar": true, "nearest_neighbours_Å": {"Cu–O": 1.82, "Fe–O": 1.82, "Mg–O": 2.07, "La–O": 2.33}, "neighbours": {"La": "10 O at 2.33 to 3.06 Å [1 more O at 3.26 Å]", "Cu": "6 O (4 at 1.82 to 1.89 and 2 at 2.29 to 2.51 Å) [CuO₆ octahedron, uneven bonds, angles 78 to 103°]", "Mg": "6 O at 2.07 to 2.22 Å [distorted MgO₆ trigonal prism; 1 more O at 2.96 Å]", "Fe": "6 O at 1.82 to 2.07 Å [FeO₆ octahedron, uneven bonds, angles 78 to 97°]", "O1 and O3": "1 Cu at 1.82 to 1.89 Å, 1 Fe at 1.96 to 2.00 Å, 1 Mg at 2.17 to 2.20 Å and 1 La at 2.38 to 2.43 Å", "O2": "1 Cu at 1.89 Å, 1 Fe at 2.07 Å, 1 Mg at 2.21 Å and 2 La at 2.55 and 2.77 Å", "O4": "1 Cu at 1.88 Å, 1 Fe at 2.01 Å, 1 Mg at 2.21 Å and 2 La at 2.51 and 2.99 Å", "O5": "1 Fe at 1.82 Å, 1 Mg at 2.22 Å, 1 Cu at 2.29 Å and 2 La at 2.33 and 2.92 Å", "O6": "1 Fe at 1.82 Å, 1 Mg at 2.07 Å, 1 Cu at 2.51 Å and 1 La at 2.55 Å"}, "shortest_distances_of_other_pairs_Å": {"Cu–Mg": 3.07, "Mg–Fe": 3.13, "La–Cu": 3.16, "La–Fe": 3.23, "La–Mg": 3.44, "Cu–Fe": 3.62}, "lowest_mixture_of_other_formulas": [{"formula": "LaCuO3", "space_group": "R-3c", "share_of_atoms": 0.5, "formation_energy_eV_per_atom": -2.355, "structure_is_from": "the Materials Project"}, {"formula": "MgFe2O4", "space_group": "P4_122", "share_of_atoms": 0.35, "formation_energy_eV_per_atom": -2.111, "structure_is_from": "the Materials Project"}, {"formula": "MgO", "space_group": "Fm-3m", "share_of_atoms": 0.1, "formation_energy_eV_per_atom": -3.047, "structure_is_from": "the Materials Project"}, {"formula": "O2", "share_of_atoms": 0.05}], "energy_above_that_mixture_meV_per_atom": 128}, "structure": {"cell": {"a": 5.151, "b": 5.313, "c": 9.404, "beta": 120.82}, "sites": [["La", "2a", 0, 0.2111, 0], ["Cu", "2a", 0.2471, 0.2445, 0.7509], ["Mg", "2a", 0.4349, 0.3065, 0.4888], ["Fe", "2a", 0.7262, 0.2595, 0.2488], ["O", "2a", 0.0447, 0.4784, 0.8111], ["O", "2a", 0.0997, 0.0441, 0.3033], ["O", "2a", 0.3968, 0.501, 0.1841], ["O", "2a", 0.4622, 0.0475, 0.6792], ["O", "2a", 0.5848, 0.2942, 0.028], ["O", "2a", 0.802, 0.2384, 0.4601]], "relaxed_in": "r²SCAN+U (U = 2.5 eV on Fe)", "before_relaxation": {"source": "a calculated one from the Alexandria database", "space_group": "Pc", "cell": {"a": 5.208, "b": 5.385, "c": 9.465, "beta": 120.79}, "sites": [["La", "2a", 0, 0.2065, 0], ["Cu", "2a", 0.2441, 0.2465, 0.7504], ["Mg", "2a", 0.4343, 0.3076, 0.4885], ["Fe", "2a", 0.7258, 0.2577, 0.2485], ["O", "2a", 0.0415, 0.4778, 0.813], ["O", "2a", 0.099, 0.046, 0.3029], ["O", "2a", 0.3903, 0.4971, 0.1808], ["O", "2a", 0.4582, 0.0494, 0.6761], ["O", "2a", 0.5805, 0.2959, 0.0216], ["O", "2a", 0.8026, 0.2318, 0.4644]]}}, "notes_on_the_results": {"notes": ["Through its 10 O, La shares faces with 2 Cu, 1 Mg and 2 Fe, edges with 2 Cu, 2 Mg and 2 Fe, and corners with 8 La and 3 Mg. Through its 6 O, Cu shares faces with 2 La, edges with 2 La and 2 Mg, and corners with 2 Mg and 6 Fe. Through its 6 O, Mg shares a face with 1 La, edges with 2 La, 2 Cu and 2 Fe, and corners with 3 La, 2 Cu and 2 Fe. Through its 6 O, Fe shares faces with 2 La, edges with 2 La and 2 Mg, and corners with 6 Cu and 2 Mg.", "The formation energy is relative to double hcp La, fcc Cu, hcp Mg, Fe's fitted energy and O₂'s fitted energy.", "Occupations of the d shells' natural orbitals, out of 1 for each spin, with U = 2.5 eV on Fe: Fe, majority 1.00 × 2, 0.99, 0.96, 0.75 and minority 0.37, 0.28, 0.19, 0.17, 0.13.", "The electrons with a U may settle in several states, and this is the lowest that a search found in this cell."]}, "run_times": {"relaxation_and_ground_state": ["The learned potential PET-OMat, first guess at the structure, which DFT may not use (20 atoms): 21 s on 4 vCPUs (AMD EPYC).", "r²SCAN+U single point, 6 runs: from 27 s (20 atoms, 48 k-points, spin-polarised) to 45 s (40 atoms, 12 k-points, spin-polarised, light settings) on 4 vCPUs (AMD EPYC), summing to 3.4 min.", "r²SCAN+U single point, 14 runs (spin-polarised): from 18 s (20 atoms, 120 k-points, light settings) to 2.0 min (40 atoms, 200 k-points) on 16 vCPUs, summing to 11 min.", "r²SCAN+U search for the lowest filling of the orbitals, 2 runs (spin-polarised, light settings): 24 s (20 atoms, 12 k-points) and 34 s (40 atoms, 9 k-points) on 4 vCPUs (AMD EPYC).", "r²SCAN+U relaxation (20 atoms, 180 k-points, spin-polarised, 6 steps): 86 s on 16 vCPUs (AMD EPYC).", "r²SCAN+U single point with band energies, 3 runs (40 atoms, 200 k-points, spin-polarised): from 87 s (bands at 11 k-points) to 4.2 min (bands at 121 k-points) on 16 vCPUs (AMD EPYC), summing to 7.7 min.", "Together these used 5.8 vCPU-hours."]}}